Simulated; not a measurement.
{"formula": "BaV(PO4)2", "space_group": "C2/m", "property": "dielectric response", "method": {"name": "r²SCAN+U (U = 1 eV on V) finite displacements for the vibrations and the Born charges, by forces and Berry phases, and HSE06 perturbation theory for the electronic permittivity, at 0 K, in its magnetic order and averaged over that order's domains", "program": "dft", "known_error": "In our tests of this method on magnetic insulators in which HSE06 gave a value, most of them with a U, the electronic permittivity was typically 5% from the measured one (12 crystals, whose mean errors reached 10%), and the static one typically 7% (15, many measured at room temperature, whose mean errors reached 21%)."}, "notes": ["Perturbation theory here doesn't take r²SCAN with spin, so the electronic permittivity is HSE06's, on the same structure.", "The indices and the reflectance, at normal incidence, hold well below the gap and above the vibrations, and the polarisability is by Clausius and Mossotti's relation. A single permittivity is a mean over directions, and the single index and the reflectance follow from the mean electronic permittivity. The principal indices are listed lowest first, and the birefringence is their spread.", "Tensors have x along a and y in the plane of a and b, and a Born tensor is that of the atom at its site's listed position, with a row for each direction of the field. An element's sites are numbered in the structure's order.", "The listed frequencies are harmonic, at Γ and transverse, with each degenerate set given once. Stability away from Γ wasn't calculated.", "The remaining notes are on the crystal's structure and ground state.", "r²SCAN+U can choose the wrong magnetic order, or give one to a crystal that really has none.", "A U can give moments to a compound with one d electron that really has none, as it does the metal SrVO₃, and VO₂, whose ions really pair."], "caution": "Some of these results are doubtful; see the notes after them.", "values": {"static_permittivity": 11.9, "electronic_permittivity": 3.28, "ionic_permittivity": 8.6, "refractive_index": 1.81, "principal_refractive_indices": [1.752, 1.802, 1.876], "birefringence": 0.124, "reflectance_below_the_gap": 0.083, "electronic_polarisability_Å3_per_formula_unit": 16.8, "static_permittivity_tensor": [[13.3, 0, 0.8], [0, 14.1, 0], [0.8, 0, 8.19]], "electronic_permittivity_tensor": [[3.49, 0, 0.1], [0, 3.25, 0], [0.1, 0, 3.09]], "born_charges_e": [{"site": "Ba", "mean": 2.81, "tensor": [[2.43, 0, 0.1], [0, 2.47, 0], [-0.3, 0, 3.54]]}, {"site": "V", "mean": 5.32, "tensor": [[6.75, 0, -1.0], [0, 5.3, 0], [1.01, 0, 3.91]]}, {"site": "P", "mean": 4.35, "tensor": [[4.73, 0, 1.24], [0, 4.79, 0], [-0.24, 0, 3.51]]}, {"site": "O1", "mean": -2.29, "tensor": [[-4.23, 0, -1.56], [0, -1.16, 0], [-1.18, 0, -1.49]]}, {"site": "O2", "mean": -1.85, "tensor": [[-1.73, 0, 0.09], [0, -1.53, 0], [0.54, 0, -2.27]]}, {"site": "O3", "mean": -2.14, "tensor": [[-1.68, -1.08, 0.34], [-0.88, -2.99, 0.83], [0.26, 0.57, -1.74]]}], "infrared_active_frequencies_cm-1": [77, 77, 139, 150, 209, 260, 304, 314, 399, 423, 470, 508, 586, 660, 927, 968, 1006, 1085], "permittivity_that_each_adds": [1.41, 0.54, 1.17, 0.13, 0.13, 0.27, 1.83, 1.36, 0.07, 0.08, 0.4, 0.11, 0.0, 0.07, 0.46, 0.36, 0.04, 0.15], "other_optical_frequencies_cm-1": [109, 153, 193, 229, 254, 362, 424, 460, 515, 567, 643, 911, 989, 1027, 1168], "highest_polar_longitudinal_frequency_cm-1": 1176}, "structure": {"cell": {"a": 8.104, "b": 5.202, "c": 7.749, "beta": 95.49}, "sites": [["Ba", "2a", 0, 0, 0], ["V", "2c", 0, 0, 0.5], ["P", "4i", 0.3699, 0, 0.7046], ["O", "4i", 0.2246, 0, 0.5596], ["O", "4i", 0.3151, 0, 0.8858], ["O", "8j", 0.0254, 0.257, 0.3192]], "relaxed_in": "r²SCAN+U (U = 1 eV on V)", "starting_structure": "a calculated one, made by putting other elements into a structure from the Materials Project or the Crystallography Open Database and relaxing it with the learned potential PET-OMat"}, "ground_state": {"method": "r²SCAN+U", "program": "dft", "energy_above_hull_meV_per_atom": 0, "magnetic_order": "antiferromagnetic"}, "notes_on_the_results": {"notes": ["Of the 8.60 that the ions add to the mean permittivity, 1.83 comes from the vibration at 304 cm⁻¹ (kinetic energy 66% V and 25% O), 1.41 from that at 77 cm⁻¹ (59% Ba and 26% O) and 1.36 from that at 314 cm⁻¹ (58% V and 42% O). The polar vibrations' mean frequency, weighted by what each adds and taken over inverse squares, is 139 cm⁻¹.", "The lowest optical vibration's kinetic energy is 59% Ba and 26% O, and the highest one's 58% O and 42% P.", "Where the gap without exact exchange is narrow or closed, as it is here, HSE06's electronic permittivity can be far off.", "The structure's symmetry forbids piezoelectricity.", "For comparison, the crystal was relaxed again and calculated wholly in PBEsol, with a U of 2.4 eV on V. Its volume there is 0.7% smaller. Its gap on the k-mesh is then 1.44 eV. That gives a mean electronic permittivity of 3.83 and a static one of 13.7, with the lowest vibration at 65 cm⁻¹. That relaxation, and any run in PBEsol with phonons or Berry phases, count in this record's times, but not in its values."]}, "run_times": {"this_property": ["r²SCAN+U finite-difference Γ-point phonons with their ground state (24 atoms, 96 k-points, spin-polarised): 22 min on 16 vCPUs (Intel Xeon).", "r²SCAN+U single point with Berry-phase polarisation, 37 runs (24 atoms, 200 k-points, spin-polarised): 42 s to 2.2 min each on 16 vCPUs, summing to 61 min.", "HSE06 single point (24 atoms, 36 k-points, spin-polarised): 22 min on 16 vCPUs (Intel Xeon).", "HSE06 DFPT permittivity and Born charges with their ground state (24 atoms, 36 k-points, further k-points of its own for the field's response, spin-polarised): 9.8 min on 32 vCPUs (Intel Xeon).", "PBEsol+U single point, 3 runs (24 atoms, spin-polarised): from 9 s (45 k-points) to 25 s (128 k-points) on 16 vCPUs (AMD EPYC), summing to 46 s.", "PBEsol+U single point, 2 runs (24 atoms, 16 k-points, spin-polarised, light settings): 13 s each on 4 vCPUs (AMD EPYC).", "PBEsol+U search for the lowest filling of the orbitals, 2 runs (24 atoms, 12 k-points, spin-polarised, light settings): 11 to 54 s each on 4 vCPUs (AMD EPYC).", "PBEsol+U relaxation (24 atoms, 45 k-points, spin-polarised, 8 steps): 27 s on 16 vCPUs (AMD EPYC).", "PBEsol+U single point with band energies, 2 runs (24 atoms, 128 k-points, spin-polarised): 32 s (bands at 75 k-points) and 46 s (bands at 146 k-points) on 16 vCPUs (AMD EPYC).", "PBEsol+U DFPT Γ-point phonons, permittivity and Born charges with their ground state (24 atoms, 96 k-points, further k-points of its own for the field's response, spin-polarised): 4.5 min on 16 vCPUs (Intel Xeon).", "Together these used 35 vCPU-hours."]}}